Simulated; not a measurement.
{"formula": "PbHfO3", "space_group": "Pbam", "property": "the elastic constants, and the bulk, shear and Young's moduli", "method": {"name": "small strains, starting from the crystal as relaxed in LDA", "program": "our DFT code", "run_in": "LDA", "as_run": ["Our DFT code strained the relaxed crystal, in LDA."], "in_general": "The cell is strained slightly along each independent direction, its atoms are relaxed, and the elastic constants are read from the stresses, in the ground state's own method and magnetic order. The moduli are Hill's means for a dense polycrystal at 0 K. They say how a perfect crystal gives at first, and nothing of when it yields or breaks. Our DFT code, VASP or ABINIT gives the forces and stresses, and our own scripts fit the constants to them. Outside our DFT code they also relax the atoms, and they correct VASP's stress for its cutoff."}, "notes": ["Our DFT code strained the relaxed crystal, in LDA."], "structure": {"cell": {"a": 5.775, "b": 11.605, "c": 8.07}, "sites": [["Pb", "4g", 0.2155, 0.1279, 0], ["Pb", "4h", 0.2076, 0.1231, 0.5], ["Hf", "8i", 0.2439, 0.3755, 0.2502], ["O", "4e", 0, 0, 0.2969], ["O", "4f", 0, 0.5, 0.2709], ["O", "4g", 0.2016, 0.9061, 0], ["O", "4h", 0.2271, 0.8431, 0.5], ["O", "8i", 0.0304, 0.2385, 0.2185]], "relaxed_in": "LDA", "starting_structure": "a measured one from the Crystallography Open Database"}, "values": {"bulk_modulus_in_GPa": 147, "shear_modulus_in_GPa": 78, "Young's_modulus_in_GPa": 200}, "notes_on_the_results": {"notes": ["Elastic constants in GPa (atoms relaxed under strains of about 1%, x along a and y in the plane of a and b): C₁₁ = 216, C₁₂ = 107, C₁₃ = 70.8, C₂₂ = 291, C₂₃ = 105, C₃₃ = 274, C₄₄ = 74.4, C₅₅ = 65.7, C₆₆ = 89.8.", "A polycrystal, by Hill's mean: bulk modulus 147 GPa, shear modulus 78.3 GPa, Young's modulus 200 GPa, Poisson's ratio 0.27."]}, "run_times": {"this_calculation": ["Our DFT code, LDA relaxation in a fixed cell for the elastic constants, 7 runs (40 atoms, 36 k-points): from 54 s (4 steps) to 2.6 min (7 steps) on 16 vCPUs, summing to 11 min."]}}